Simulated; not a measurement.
{"series": "A monolayer of In₂S₃", "what_changes": "the biaxial strain", "about": "These values are gathered from the members' own records, and the series may have further members that aren't given here. A pair of members is compared in the methods that have both. The methods disagree on it if two put it in opposite orders, each by more than any stated margin, and it's otherwise too close to tell if one is within that margin. Signs are counted likewise. A percentage is null where the mean size is within the margin. Agreement between methods doesn't show that they're right.", "quantities": [{"quantity": "the size of the polarisation, in pC/m", "methods_and_checks": ["Plane-wave PAW DFT in VASP, for free-standing layers with static nuclei, each in its method's own structure. Any values in HSE06 or the RPA are instead single points on the r²SCAN+rVV10 structures. Each layer's type of structure is assumed, and it may never have been made in that form. The cell is hexagonal, with 5 atoms. In the polar form the planes are stacked as AbBcA from the bottom, so that the lower metal is fourfold and the upper one sixfold, and reversal swaps those. The polar shift is the middle anion's height over the metals' mean. A metal counts as sixfold if its second distance to that anion is under 1.38 times its first, unless both metals' are over 1.3 times and they have slid over 0.3 of the lattice constant from the stacking AbCaB. The barrier is the top of the path over the polar form, with that form's lattice held. Polarisations, energies and gaps weren't checked against measurements. r²SCAN+rVV10's polar displacements are 21% off those measured in bulk crystals."], "members": [{"member": "−4% strain", "note": "In r²SCAN+rVV10, r²SCAN, PBEsol and LDA another form lies lower. In r²SCAN+rVV10, r²SCAN, PBEsol, LDA and HSE06 its path has a deeper well, and so a climb that is greater than the barrier.", "r²SCAN+rVV10": 14.97, "r²SCAN": 14.88, "PBEsol": 13.62, "LDA": 13.8, "HSE06": 15.49}, {"member": "−2% strain", "note": "In r²SCAN+rVV10, r²SCAN, PBEsol and LDA another form lies lower. In r²SCAN+rVV10, r²SCAN, PBEsol, LDA and HSE06 its path has a deeper well, and so a climb that is greater than the barrier.", "r²SCAN+rVV10": 14.8, "r²SCAN": 14.67, "PBEsol": 13.51, "LDA": 13.75, "HSE06": 15.28}, {"member": "−1% strain", "note": "In r²SCAN+rVV10, r²SCAN, PBEsol and LDA another form lies lower. In r²SCAN+rVV10, r²SCAN, PBEsol and LDA its path has a deeper well, and so a climb that is greater than the barrier.", "r²SCAN+rVV10": 14.67, "r²SCAN": 14.52, "PBEsol": 13.42, "LDA": 13.67, "HSE06": 15.15}, {"member": "0% strain", "note": "In r²SCAN+rVV10, r²SCAN, PBEsol and LDA another form lies lower. In r²SCAN+rVV10, PBEsol and LDA its path has a deeper well, and so a climb that is greater than the barrier.", "r²SCAN+rVV10": 14.51, "r²SCAN": 14.35, "PBEsol": 13.28, "LDA": 13.56, "HSE06": 14.98}, {"member": "+1% strain", "note": "In LDA another form lies lower. In LDA its path has a deeper well, and so a climb that is greater than the barrier.", "r²SCAN+rVV10": 14.35, "r²SCAN": 14.16, "PBEsol": 13.13, "LDA": 13.43, "HSE06": 14.81}, {"member": "+2% strain", "r²SCAN+rVV10": 14.15, "r²SCAN": 13.94, "PBEsol": 12.96, "LDA": 13.29, "HSE06": 14.6}, {"member": "+4% strain", "r²SCAN+rVV10": 13.71, "r²SCAN": 13.47, "PBEsol": 12.55, "LDA": 12.93, "HSE06": 14.16}], "agreement": {"margin": 0.1, "all methods": {"on_each_member's_sign": {"agree": 7, "disagree": 0}, "on_each_pair's_order": {"agree": 19, "disagree": 0, "too_close_to_tell": 2}}, "r²SCAN against r²SCAN+rVV10": {"on_each_member's_sign": {"agree": 7, "disagree": 0}, "on_each_pair's_order": {"agree": 21, "disagree": 0}, "mean_difference": -0.167, "mean_absolute_difference_as_percent_of_the_mean_size": 1.2, "mean_absolute_difference_in_changes_between_members_as_percent_of_their_mean_size": 12.0}, "PBEsol against r²SCAN+rVV10": {"on_each_member's_sign": {"agree": 7, "disagree": 0}, "on_each_pair's_order": {"agree": 20, "disagree": 0, "too_close_to_tell": 1}, "mean_difference": -1.24, "mean_absolute_difference_as_percent_of_the_mean_size": 8.6, "mean_absolute_difference_in_changes_between_members_as_percent_of_their_mean_size": 14.8}, "LDA against r²SCAN+rVV10": {"on_each_member's_sign": {"agree": 7, "disagree": 0}, "on_each_pair's_order": {"agree": 19, "disagree": 0, "too_close_to_tell": 2}, "mean_difference": -0.961, "mean_absolute_difference_as_percent_of_the_mean_size": 6.7, "mean_absolute_difference_in_changes_between_members_as_percent_of_their_mean_size": 30.2}, "HSE06 against r²SCAN+rVV10": {"on_each_member's_sign": {"agree": 7, "disagree": 0}, "on_each_pair's_order": {"agree": 21, "disagree": 0}, "mean_difference": 0.473, "mean_absolute_difference_as_percent_of_the_mean_size": 3.3, "mean_absolute_difference_in_changes_between_members_as_percent_of_their_mean_size": 5.4}}}, {"quantity": "the barrier to uniform reversal with the lattice held, in meV per cell", "methods_and_checks": ["Plane-wave PAW DFT in VASP, for free-standing layers with static nuclei, each in its method's own structure. Any values in HSE06 or the RPA are instead single points on the r²SCAN+rVV10 structures. Each layer's type of structure is assumed, and it may never have been made in that form. The cell is hexagonal, with 5 atoms. In the polar form the planes are stacked as AbBcA from the bottom, so that the lower metal is fourfold and the upper one sixfold, and reversal swaps those. The polar shift is the middle anion's height over the metals' mean. A metal counts as sixfold if its second distance to that anion is under 1.38 times its first, unless both metals' are over 1.3 times and they have slid over 0.3 of the lattice constant from the stacking AbCaB. The barrier is the top of the path over the polar form, with that form's lattice held. Polarisations, energies and gaps weren't checked against measurements. r²SCAN+rVV10's polar displacements are 21% off those measured in bulk crystals."], "members": [{"member": "−4% strain", "note": "In r²SCAN+rVV10, r²SCAN, PBEsol and LDA another form lies lower. In r²SCAN+rVV10, r²SCAN, PBEsol, LDA and HSE06 its path has a deeper well, and so a climb that is greater than the barrier.", "r²SCAN+rVV10": 4.75, "r²SCAN": 11.23, "PBEsol": 6.95, "LDA": 6.66, "HSE06": 15.09}, {"member": "−2% strain", "note": "In r²SCAN+rVV10, r²SCAN, PBEsol and LDA another form lies lower. In r²SCAN+rVV10, r²SCAN, PBEsol, LDA and HSE06 its path has a deeper well, and so a climb that is greater than the barrier.", "r²SCAN+rVV10": 12.33, "r²SCAN": 22.97, "PBEsol": 15.94, "LDA": 14.89, "HSE06": 29.73}, {"member": "−1% strain", "note": "In r²SCAN+rVV10, r²SCAN, PBEsol and LDA another form lies lower. In r²SCAN+rVV10, r²SCAN, PBEsol and LDA its path has a deeper well, and so a climb that is greater than the barrier.", "r²SCAN+rVV10": 17.81, "r²SCAN": 30.87, "PBEsol": 22.2, "LDA": 20.52, "HSE06": 39.44}, {"member": "0% strain", "note": "In r²SCAN+rVV10, r²SCAN, PBEsol and LDA another form lies lower. In r²SCAN+rVV10, PBEsol and LDA its path has a deeper well, and so a climb that is greater than the barrier.", "r²SCAN+rVV10": 24.6, "r²SCAN": 40.5, "PBEsol": 29.7, "LDA": 27.21, "HSE06": 52.44}, {"member": "+1% strain", "note": "In LDA another form lies lower. In LDA its path has a deeper well, and so a climb that is greater than the barrier.", "r²SCAN+rVV10": 32.79, "r²SCAN": 52.15, "PBEsol": 38.47, "LDA": 35.21, "HSE06": 78.9, "RPA@PBEsol": 32.94}, {"member": "+2% strain", "r²SCAN+rVV10": 42.97, "r²SCAN": 74.84, "PBEsol": 49.0, "LDA": 44.23, "HSE06": 104.43}, {"member": "+4% strain", "r²SCAN+rVV10": 83.38, "r²SCAN": 119.81, "PBEsol": 81.47, "LDA": 67.52, "HSE06": 145.78}], "agreement": {"margin": 0.5, "all methods": {"on_each_member's_sign": {"agree": 7, "disagree": 0}, "on_each_pair's_order": {"agree": 21, "disagree": 0}}, "r²SCAN against r²SCAN+rVV10": {"on_each_member's_sign": {"agree": 7, "disagree": 0}, "on_each_pair's_order": {"agree": 21, "disagree": 0}, "mean_difference": 19.1, "mean_absolute_difference_as_percent_of_the_mean_size": 61.2, "mean_absolute_difference_in_changes_between_members_as_percent_of_their_mean_size": 44.4}, "PBEsol against r²SCAN+rVV10": {"on_each_member's_sign": {"agree": 7, "disagree": 0}, "on_each_pair's_order": {"agree": 21, "disagree": 0}, "mean_difference": 3.59, "mean_absolute_difference_as_percent_of_the_mean_size": 13.2, "mean_absolute_difference_in_changes_between_members_as_percent_of_their_mean_size": 10.3}, "LDA against r²SCAN+rVV10": {"on_each_member's_sign": {"agree": 7, "disagree": 0}, "on_each_pair's_order": {"agree": 21, "disagree": 0}, "mean_difference": -0.341, "mean_absolute_difference_as_percent_of_the_mean_size": 13.4, "mean_absolute_difference_in_changes_between_members_as_percent_of_their_mean_size": 18.9}, "HSE06 against r²SCAN+rVV10": {"on_each_member's_sign": {"agree": 7, "disagree": 0}, "on_each_pair's_order": {"agree": 21, "disagree": 0}, "mean_difference": 35.3, "mean_absolute_difference_as_percent_of_the_mean_size": 113.1, "mean_absolute_difference_in_changes_between_members_as_percent_of_their_mean_size": 86.1}}}, {"quantity": "the energy with sixfold metals and the middle anion centred (AbCaB) over the polar form's, on that form's lattice, in meV per cell", "methods_and_checks": ["Plane-wave PAW DFT in VASP, for free-standing layers with static nuclei, each in its method's own structure. Any values in HSE06 or the RPA are instead single points on the r²SCAN+rVV10 structures. Each layer's type of structure is assumed, and it may never have been made in that form. The cell is hexagonal, with 5 atoms. In the polar form the planes are stacked as AbBcA from the bottom, so that the lower metal is fourfold and the upper one sixfold, and reversal swaps those. The polar shift is the middle anion's height over the metals' mean. A metal counts as sixfold if its second distance to that anion is under 1.38 times its first, unless both metals' are over 1.3 times and they have slid over 0.3 of the lattice constant from the stacking AbCaB. The barrier is the top of the path over the polar form, with that form's lattice held. Polarisations, energies and gaps weren't checked against measurements. r²SCAN+rVV10's polar displacements are 21% off those measured in bulk crystals."], "members": [{"member": "−4% strain", "note": "In r²SCAN+rVV10, r²SCAN, PBEsol and LDA another form lies lower. In r²SCAN+rVV10, r²SCAN, PBEsol, LDA and HSE06 its path has a deeper well, and so a climb that is greater than the barrier.", "r²SCAN+rVV10": -136.8, "r²SCAN": -82.89, "PBEsol": -131.13, "LDA": -154.25, "HSE06": -37.1}, {"member": "−2% strain", "note": "In r²SCAN+rVV10, r²SCAN, PBEsol and LDA another form lies lower. In r²SCAN+rVV10, r²SCAN, PBEsol, LDA and HSE06 its path has a deeper well, and so a climb that is greater than the barrier.", "r²SCAN+rVV10": -63.01, "r²SCAN": -5.63, "PBEsol": -60.66, "LDA": -86.4, "HSE06": 43.56}, {"member": "−1% strain", "note": "In r²SCAN+rVV10, r²SCAN, PBEsol and LDA another form lies lower. In r²SCAN+rVV10, r²SCAN, PBEsol and LDA its path has a deeper well, and so a climb that is greater than the barrier.", "r²SCAN+rVV10": -23.84, "r²SCAN": 35.12, "PBEsol": -23.13, "LDA": -50.01, "HSE06": 86.25}, {"member": "0% strain", "note": "In r²SCAN+rVV10, r²SCAN, PBEsol and LDA another form lies lower. In r²SCAN+rVV10, PBEsol and LDA its path has a deeper well, and so a climb that is greater than the barrier.", "r²SCAN+rVV10": 16.7, "r²SCAN": 77.23, "PBEsol": 15.71, "LDA": -12.18, "HSE06": 130.22}, {"member": "+1% strain", "note": "In LDA another form lies lower. In LDA its path has a deeper well, and so a climb that is greater than the barrier.", "r²SCAN+rVV10": 58.59, "r²SCAN": 120.53, "PBEsol": 55.75, "LDA": 26.96, "HSE06": 175.38}, {"member": "+2% strain", "r²SCAN+rVV10": 101.45, "r²SCAN": 164.7, "PBEsol": 96.82, "LDA": 67.23, "HSE06": 221.27}, {"member": "+4% strain", "r²SCAN+rVV10": 189.84, "r²SCAN": 255.5, "PBEsol": 181.54, "LDA": 150.74, "HSE06": 315.61}], "agreement": {"margin": 0.5, "all methods": {"on_each_member's_sign": {"agree": 4, "disagree": 3}, "on_each_pair's_order": {"agree": 21, "disagree": 0}}, "r²SCAN against r²SCAN+rVV10": {"on_each_member's_sign": {"agree": 6, "disagree": 1}, "on_each_pair's_order": {"agree": 21, "disagree": 0}, "mean_difference": 60.2, "mean_absolute_difference_as_percent_of_the_mean_size": 71.4, "mean_absolute_difference_in_changes_between_members_as_percent_of_their_mean_size": 3.6}, "PBEsol against r²SCAN+rVV10": {"on_each_member's_sign": {"agree": 7, "disagree": 0}, "on_each_pair's_order": {"agree": 21, "disagree": 0}, "mean_difference": -1.15, "mean_absolute_difference_as_percent_of_the_mean_size": 4.3, "mean_absolute_difference_in_changes_between_members_as_percent_of_their_mean_size": 4.3}, "LDA against r²SCAN+rVV10": {"on_each_member's_sign": {"agree": 6, "disagree": 1}, "on_each_pair's_order": {"agree": 21, "disagree": 0}, "mean_difference": -28.7, "mean_absolute_difference_as_percent_of_the_mean_size": 34.0, "mean_absolute_difference_in_changes_between_members_as_percent_of_their_mean_size": 6.6}, "HSE06 against r²SCAN+rVV10": {"on_each_member's_sign": {"agree": 5, "disagree": 2}, "on_each_pair's_order": {"agree": 21, "disagree": 0}, "mean_difference": 113.0, "mean_absolute_difference_as_percent_of_the_mean_size": 134.2, "mean_absolute_difference_in_changes_between_members_as_percent_of_their_mean_size": 8.0}}}, {"quantity": "the polar shift, in Å", "methods_and_checks": ["Plane-wave PAW DFT in VASP, for free-standing layers with static nuclei, each in its method's own structure. Any values in HSE06 or the RPA are instead single points on the r²SCAN+rVV10 structures. Each layer's type of structure is assumed, and it may never have been made in that form. The cell is hexagonal, with 5 atoms. In the polar form the planes are stacked as AbBcA from the bottom, so that the lower metal is fourfold and the upper one sixfold, and reversal swaps those. The polar shift is the middle anion's height over the metals' mean. A metal counts as sixfold if its second distance to that anion is under 1.38 times its first, unless both metals' are over 1.3 times and they have slid over 0.3 of the lattice constant from the stacking AbCaB. The barrier is the top of the path over the polar form, with that form's lattice held. Polarisations, energies and gaps weren't checked against measurements. r²SCAN+rVV10's polar displacements are 21% off those measured in bulk crystals."], "members": [{"member": "−4% strain", "note": "In r²SCAN+rVV10, r²SCAN, PBEsol and LDA another form lies lower. In r²SCAN+rVV10, r²SCAN, PBEsol, LDA and HSE06 its path has a deeper well, and so a climb that is greater than the barrier.", "r²SCAN+rVV10": 0.352, "r²SCAN": 0.353, "PBEsol": 0.364, "LDA": 0.363}, {"member": "−2% strain", "note": "In r²SCAN+rVV10, r²SCAN, PBEsol and LDA another form lies lower. In r²SCAN+rVV10, r²SCAN, PBEsol, LDA and HSE06 its path has a deeper well, and so a climb that is greater than the barrier.", "r²SCAN+rVV10": 0.364, "r²SCAN": 0.365, "PBEsol": 0.378, "LDA": 0.377}, {"member": "−1% strain", "note": "In r²SCAN+rVV10, r²SCAN, PBEsol and LDA another form lies lower. In r²SCAN+rVV10, r²SCAN, PBEsol and LDA its path has a deeper well, and so a climb that is greater than the barrier.", "r²SCAN+rVV10": 0.371, "r²SCAN": 0.372, "PBEsol": 0.384, "LDA": 0.383}, {"member": "0% strain", "note": "In r²SCAN+rVV10, r²SCAN, PBEsol and LDA another form lies lower. In r²SCAN+rVV10, PBEsol and LDA its path has a deeper well, and so a climb that is greater than the barrier.", "r²SCAN+rVV10": 0.377, "r²SCAN": 0.378, "PBEsol": 0.391, "LDA": 0.39}, {"member": "+1% strain", "note": "In LDA another form lies lower. In LDA its path has a deeper well, and so a climb that is greater than the barrier.", "r²SCAN+rVV10": 0.383, "r²SCAN": 0.384, "PBEsol": 0.398, "LDA": 0.397}, {"member": "+2% strain", "r²SCAN+rVV10": 0.39, "r²SCAN": 0.391, "PBEsol": 0.405, "LDA": 0.405}, {"member": "+4% strain", "r²SCAN+rVV10": 0.403, "r²SCAN": 0.404, "PBEsol": 0.421, "LDA": 0.42}], "agreement": {"margin": 0.01, "all methods": {"on_each_member's_sign": {"agree": 7, "disagree": 0}, "on_each_pair's_order": {"agree": 17, "disagree": 0, "too_close_to_tell": 4}}, "r²SCAN against r²SCAN+rVV10": {"on_each_member's_sign": {"agree": 7, "disagree": 0}, "on_each_pair's_order": {"agree": 17, "disagree": 0, "too_close_to_tell": 4}, "mean_difference": 0.001, "mean_absolute_difference_as_percent_of_the_mean_size": 0.3, "mean_absolute_difference_in_changes_between_members_as_percent_of_their_mean_size": 0.0}, "PBEsol against r²SCAN+rVV10": {"on_each_member's_sign": {"agree": 7, "disagree": 0}, "on_each_pair's_order": {"agree": 17, "disagree": 0, "too_close_to_tell": 4}, "mean_difference": 0.0144, "mean_absolute_difference_as_percent_of_the_mean_size": 3.8, "mean_absolute_difference_in_changes_between_members_as_percent_of_their_mean_size": 10.6}, "LDA against r²SCAN+rVV10": {"on_each_member's_sign": {"agree": 7, "disagree": 0}, "on_each_pair's_order": {"agree": 17, "disagree": 0, "too_close_to_tell": 4}, "mean_difference": 0.0136, "mean_absolute_difference_as_percent_of_the_mean_size": 3.6, "mean_absolute_difference_in_changes_between_members_as_percent_of_their_mean_size": 11.5}}}, {"quantity": "the gap, in eV", "methods_and_checks": ["Plane-wave PAW DFT in VASP, for free-standing layers with static nuclei, each in its method's own structure. Any values in HSE06 or the RPA are instead single points on the r²SCAN+rVV10 structures. Each layer's type of structure is assumed, and it may never have been made in that form. The cell is hexagonal, with 5 atoms. In the polar form the planes are stacked as AbBcA from the bottom, so that the lower metal is fourfold and the upper one sixfold, and reversal swaps those. The polar shift is the middle anion's height over the metals' mean. A metal counts as sixfold if its second distance to that anion is under 1.38 times its first, unless both metals' are over 1.3 times and they have slid over 0.3 of the lattice constant from the stacking AbCaB. The barrier is the top of the path over the polar form, with that form's lattice held. Polarisations, energies and gaps weren't checked against measurements. r²SCAN+rVV10's polar displacements are 21% off those measured in bulk crystals."], "members": [{"member": "−4% strain", "note": "In r²SCAN+rVV10, r²SCAN, PBEsol and LDA another form lies lower. In r²SCAN+rVV10, r²SCAN, PBEsol, LDA and HSE06 its path has a deeper well, and so a climb that is greater than the barrier.", "r²SCAN+rVV10": 1.607, "r²SCAN": 1.645, "PBEsol": 1.173, "PBEsol with spin–orbit coupling": 1.146, "LDA": 1.111, "HSE06": 2.077}, {"member": "−2% strain", "note": "In r²SCAN+rVV10, r²SCAN, PBEsol and LDA another form lies lower. In r²SCAN+rVV10, r²SCAN, PBEsol, LDA and HSE06 its path has a deeper well, and so a climb that is greater than the barrier.", "r²SCAN+rVV10": 1.66, "r²SCAN": 1.675, "PBEsol": 1.217, "PBEsol with spin–orbit coupling": 1.202, "LDA": 1.167, "HSE06": 2.124}, {"member": "−1% strain", "note": "In r²SCAN+rVV10, r²SCAN, PBEsol and LDA another form lies lower. In r²SCAN+rVV10, r²SCAN, PBEsol and LDA its path has a deeper well, and so a climb that is greater than the barrier.", "r²SCAN+rVV10": 1.65, "r²SCAN": 1.654, "PBEsol": 1.205, "PBEsol with spin–orbit coupling": 1.204, "LDA": 1.161, "HSE06": 2.113}, {"member": "0% strain", "note": "In r²SCAN+rVV10, r²SCAN, PBEsol and LDA another form lies lower. In r²SCAN+rVV10, PBEsol and LDA its path has a deeper well, and so a climb that is greater than the barrier.", "r²SCAN+rVV10": 1.622, "r²SCAN": 1.616, "PBEsol": 1.179, "PBEsol with spin–orbit coupling": 1.177, "LDA": 1.138, "HSE06": 2.081}, {"member": "+1% strain", "note": "In LDA another form lies lower. In LDA its path has a deeper well, and so a climb that is greater than the barrier.", "r²SCAN+rVV10": 1.577, "r²SCAN": 1.566, "PBEsol": 1.139, "PBEsol with spin–orbit coupling": 1.137, "LDA": 1.1, "HSE06": 2.033}, {"member": "+2% strain", "r²SCAN+rVV10": 1.52, "r²SCAN": 1.506, "PBEsol": 1.089, "PBEsol with spin–orbit coupling": 1.087, "LDA": 1.05, "HSE06": 1.973}, {"member": "+4% strain", "r²SCAN+rVV10": 1.288, "r²SCAN": 1.243, "PBEsol": 0.895, "PBEsol with spin–orbit coupling": 0.889, "LDA": 0.879, "HSE06": 1.797}], "agreement": {"margin": 0.02, "all methods": {"on_each_member's_sign": {"agree": 7, "disagree": 0}, "on_each_pair's_order": {"agree": 17, "disagree": 1, "too_close_to_tell": 3}}, "r²SCAN against r²SCAN+rVV10": {"on_each_member's_sign": {"agree": 7, "disagree": 0}, "on_each_pair's_order": {"agree": 18, "disagree": 0, "too_close_to_tell": 3}, "mean_difference": -0.00271, "mean_absolute_difference_as_percent_of_the_mean_size": 1.2, "mean_absolute_difference_in_changes_between_members_as_percent_of_their_mean_size": 22.7}, "PBEsol against r²SCAN+rVV10": {"on_each_member's_sign": {"agree": 7, "disagree": 0}, "on_each_pair's_order": {"agree": 19, "disagree": 0, "too_close_to_tell": 2}, "mean_difference": -0.432, "mean_absolute_difference_as_percent_of_the_mean_size": 27.7, "mean_absolute_difference_in_changes_between_members_as_percent_of_their_mean_size": 13.3}, "PBEsol with spin–orbit coupling against r²SCAN+rVV10": {"on_each_member's_sign": {"agree": 7, "disagree": 0}, "on_each_pair's_order": {"agree": 18, "disagree": 0, "too_close_to_tell": 3}, "mean_difference": -0.44, "mean_absolute_difference_as_percent_of_the_mean_size": 28.2, "mean_absolute_difference_in_changes_between_members_as_percent_of_their_mean_size": 17.0}, "LDA against r²SCAN+rVV10": {"on_each_member's_sign": {"agree": 7, "disagree": 0}, "on_each_pair's_order": {"agree": 18, "disagree": 0, "too_close_to_tell": 3}, "mean_difference": -0.474, "mean_absolute_difference_as_percent_of_the_mean_size": 30.4, "mean_absolute_difference_in_changes_between_members_as_percent_of_their_mean_size": 22.4}, "HSE06 against r²SCAN+rVV10": {"on_each_member's_sign": {"agree": 7, "disagree": 0}, "on_each_pair's_order": {"agree": 19, "disagree": 0, "too_close_to_tell": 2}, "mean_difference": 0.468, "mean_absolute_difference_as_percent_of_the_mean_size": 30.0, "mean_absolute_difference_in_changes_between_members_as_percent_of_their_mean_size": 14.1}}}]}